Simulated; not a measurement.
{"formula": "GdAuAl4Ge2", "space_group": "R-3m", "property": "orbital make-up of the electronic states", "method": {"name": "r²SCAN, with Löwdin's projections of the states", "program": "our DFT code", "known_error": "In our tests on 61 crystals, our DFT code and VASP agreed within 0.05 eV on a centre and 1 point on a share nine times in ten, but another choice of orbitals often changes a share by 10 to 60% of itself, and typically moves a centre by 0.1 eV, or by 0.3 for an early metal's d and 0.7 for a metal's p."}, "notes": ["Our DFT code projects the states on free atoms' orbitals, made orthogonal by Löwdin's method, and our own script averages over energy, so counts and shares are approximate.", "A shell's centre is the mean energy of the middle 80% of its filled states, over all its element's atoms, and its marks are the means around their 10% and 90% points. Its count includes its share of the bonds, so a formally empty shell has one too.", "r²SCAN puts Gd's filled 4f states about 3 eV too high, and its empty ones too low.", "Energies are from the Fermi level, and states are counted down to −12 eV, or −17 for Gd 5d, Al 3p, Ge 4s and Ge 4p. A shell may have gaps between its marks, so its centre is a mean and needn't be a level. Weight in a distant band can pull a mark far out, and the centre too.", "Densities of states are of both spins, and are converged to about 5%, except beside narrow peaks and in dips. Those at the Fermi level are averaged over about 0.1 eV, so beside a steep edge they take in its tail.", "The rest of the states lies in shells that aren't named, such as most elements' outer s, or in no orbital, as between the atoms. Most metals' empty p shells aren't projected on, so their neighbours' counts and shares take in part of that weight.", "The d shell of Gd is wide enough to take in part of the neighbours' states, so its weight in the filled states and at the Fermi level can be too high.", "These states are calculated without spin–orbit coupling, which would split Au 5d and Gd 4f.", "The remaining notes are on the crystal's structure and ground state.", "r²SCAN can choose the wrong magnetic order in a metal."], "caution": "The crystal's structure or ground state is in some doubt; see the notes after the results.", "values": {"filled_shells": {"Gd 5d": {"electrons_per_atom": 2.1, "centre_eV": -3.09, "lower_mark_eV": -8.2, "upper_mark_eV": -0.6}, "Gd 4f": {"electrons_per_atom": 7.1, "centre_eV": -6.01, "lower_mark_eV": -6.1, "upper_mark_eV": -6.0}, "Au 5d": {"electrons_per_atom": 9.5, "centre_eV": -6.91, "lower_mark_eV": -7.6, "upper_mark_eV": -5.5}, "Al 3p": {"electrons_per_atom": 2.0, "centre_eV": -4.55, "lower_mark_eV": -9.7, "upper_mark_eV": -1.2}, "Ge 4s": {"electrons_per_atom": 1.3, "centre_eV": -9.4, "lower_mark_eV": -11.0, "upper_mark_eV": -5.1}, "Ge 4p": {"electrons_per_atom": 3.2, "centre_eV": -3.37, "lower_mark_eV": -6.2, "upper_mark_eV": -1.4}}, "states_at_the_fermi_level_per_eV_per_atom": 0.19, "mean_states_per_eV_per_atom_in_ranges_from_the_fermi_level": {"−1.5 to 0 eV": 0.23, "−0.3 to 0 eV": 0.19, "0 to 0.3 eV": 0.21, "0 to 1.5 eV": 0.87}, "shares_at_the_fermi_level_percent": {"Gd 5d": 32, "Al 3p": 29, "Ge 4p": 15, "Gd 4f": 3, "Ge 4s": 2, "Au 5d": 2, "the rest": 18}, "states_at_the_fermi_level_per_eV_per_atom_of_its_element": {"Gd 5d": 0.48, "Gd 4f": 0.045, "Au 5d": 0.023, "Al 3p": 0.11, "Ge 4s": 0.013, "Ge 4p": 0.12}}, "structure": {"cell": {"a": 4.212, "c": 31.13}, "sites": [["Gd", "3a", 0, 0, 0], ["Au", "3b", 0, 0, 0.5], ["Al", "6c", 0, 0, 0.1923], ["Al", "6c", 0, 0, 0.4172], ["Ge", "6c", 0, 0, 0.2769]], "relaxed_in": "r²SCAN", "starting_structure": "a calculated one from the Open Quantum Materials Database"}, "ground_state": {"method": "r²SCAN", "program": "our DFT code", "energy_above_hull_meV_per_atom": 0, "magnetic_order": "ferromagnetic", "kind_of_order_is_decided_in_this_method": false}, "notes_on_the_results": {"notes": ["Within 1.5 eV of the Fermi level the density of states, per eV and atom and averaged over about 0.1 eV, is highest (2.98) at +1.05 eV. It stays above half of that from +0.93 to +1.23 eV. Within 1.5 eV of the Fermi level it is lowest (0.16) at −0.45 eV.", "The remaining notes are on the crystal's structure and ground state.", "The magnetic order is undecided, since the lowest states are too close to rank with confidence."]}, "run_times": {"this_property": ["Our DFT code, r²SCAN single point with density of states, 2 runs (8 atoms, 18×18×18 k-mesh for the density of states, spin-polarised): 55 s (10×10×10 k-mesh) and 3.4 min (15×15×15 k-mesh) on 16 vCPUs (AMD EPYC)."]}}